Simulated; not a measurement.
{"formula": "ScRuRhSb", "space_group": "F-43m", "property": "plasma frequency and Fermi velocity", "method": {"name": "r²SCAN", "program": "The DFT code and BoltzTraP2 26.3.1", "known_error": "In our tests on 28 metals, its plasma frequencies missed the measured ones by 13% in the median and were mostly too high, most of all in the magnets Fe and FeSn, at 1.7 and 2.6 times the measured."}, "notes": ["BoltzTraP2 interpolated the bands from 120 irreducible k-points. The sums over the Fermi surface are at 300 K, without spin–orbit coupling. The plasma frequency is Drude's, unscreened. All electrons are taken to have one mean free path λ, which isn't calculated. Correlations that make electrons heavier are left out.", "These are the figures of the magnetic order that is given, and can change much with that order.", "The remaining notes are on the crystal's structure and ground state.", "The magnetic orders were compared without spin–orbit coupling, which is strong on Ru, and can change which is lowest.", "r²SCAN can give a metal moments that are too large, or that the real one lacks, and can choose the wrong order."], "values": {"plasma_frequency_eV": 3.28, "rms_fermi_velocity_1e5_m_per_s": 4.19, "resistivity_times_mean_free_path_1e-16_ohm_m2": 20.0, "spin_polarisation_of_current_percent": 96}, "structure": {"cell": {"a": 6.395}, "sites": [["Sc", "4a", 0, 0, 0], ["Ru", "4c", 0.25, 0.25, 0.25], ["Rh", "4d", 0.75, 0.75, 0.75], ["Sb", "4b", 0.5, 0.5, 0.5]], "relaxed_in": "r²SCAN", "starting_structure": "a calculated one from the Alexandria database"}, "ground_state": {"method": "r²SCAN", "program": "dft", "energy_above_hull_meV_per_atom": 87, "magnetic_order": "ferromagnetic"}, "notes_on_the_results": {"notes": ["The mean plasma frequency is 3.25 eV for the majority spin and 0.48 eV for the minority spin, which add in squares. In these sums the two spins have 0.38 and 0.01 states per eV and atom, with root-mean-square velocities of 4.17 and 5.18 × 10⁵ m/s. With one relaxation time, the current's spin polarisation is 96%, in favour of the majority spin."]}, "run_times": {"this_property": ["r²SCAN single point with band energies, 2 runs (4 atoms, 3,456 k-points, spin-polarised): 20 s (bands at 47 k-points) and 24 s (bands at 120 k-points) on 4 vCPUs (AMD EPYC).", "r²SCAN single point with band energies (4 atoms, 3,456 k-points, bands at 320 k-points, spin-polarised): 15 s on 16 vCPUs (AMD EPYC).", "BoltzTraP2, band interpolation and Boltzmann transport, 2 runs (4 atoms, 8 bands): 9 s (47 irreducible k-points) and 10 s (120 irreducible k-points) on 4 vCPUs (AMD EPYC).", "Together these used 8.2 vCPU-minutes."]}}